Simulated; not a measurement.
{"formula": "Ba2MgSnSe5", "space_group": "Cmc2_1", "property": "spin–orbit splittings at the band edges", "method": {"name": "r²SCAN with spin–orbit coupling", "program": "dft", "known_error": "In our tests on 11 semiconductors with no atom heavier than tellurium, r²SCAN's split-off energies were typically 5% under the measured ones (in Carrier and Wei, arXiv:cond-mat/0403409), while its gaps are usually too narrow, and its spin splittings have had only one test against measurement (Sakano et al., arXiv:1205.3005)."}, "notes": ["The bands, and so the gap, were made self-consistent with spin–orbit coupling, with no atom moved."], "caution": "Some of these results are doubtful; see the notes after them.", "values": {"r²SCAN_gap_without_the_coupling_eV": 0.3, "r²SCAN_gap_with_the_coupling_eV": 0.22, "valence_top_at": "Γ", "conduction_bottom_at": "Γ", "valence_spin_splitting_meV": 0, "valence_spin_splitting_coefficient_α_eV_Å": 0.05, "conduction_spin_splitting_meV": 0, "conduction_spin_splitting_coefficient_α_eV_Å": 0.1}, "structure": {"cell": {"a": 4.16, "b": 19.558, "c": 12.934}, "sites": [["Ba", "4a", 0, 0.13, 0], ["Ba", "4a", 0, 0.1279, 0.3715], ["Mg", "4a", 0, 0.225, 0.721], ["Sn", "4a", 0, 0.4369, 0.1313], ["Se", "4a", 0, 0.0371, 0.7471], ["Se", "4a", 0, 0.2938, 0.3481], ["Se", "4a", 0, 0.3143, 0.07], ["Se", "4a", 0, 0.3538, 0.688], ["Se", "4a", 0, 0.498, 0.9611]], "relaxed_in": "r²SCAN+rVV10", "starting_structure": "a calculated one from the Alexandria database"}, "ground_state": {"method": "r²SCAN+rVV10", "program": "dft", "energy_above_hull_meV_per_atom": 49, "magnetic_order": "none"}, "notes_on_the_results": {"notes": ["r²SCAN's gap with the coupling, 0.22 eV, is well under HSE06's with spin–orbit coupling, 0.63, which can make the spin splittings many times too large.", "Without the coupling, neither edge is a threefold level that lies clear of the other bands, so no split-off energy is given.", "Spins at the valence edge: the band's two branches lie within 1 meV of each other. Near Γ they part by 2αk, with a linear coefficient α of 0.05 eV Å across [0 0 1] and next to nothing along it. The spins mix Rashba's pattern with Dresselhaus's. Their component along any one axis makes up at most 89% of their squared length, with each direction of k weighted by its splitting squared. But the spin–orbit field that splits the branches keeps less to one axis than the spins do, since they follow it more fully along some axes than along others. The field's share, which is the largest α² over the sum of α² along α's three principal axes, is 50%, and counts as the overall share. Rashba's pattern makes up 18% of the spins' squared length, with the same weights.", "Spins at the conduction edge: the band's two branches lie within 1 meV of each other. Near Γ they part by 2αk, with a linear coefficient α of 0.10 eV Å along [0 1 0] and next to nothing across it. The spins keep mostly to one axis, along [1 0 0]. Their component along it makes up 98% of their squared length, with each direction of k weighted by its splitting squared. Rashba's pattern makes up 35% of the spins' squared length, with the same weights.", "The remaining notes are on the crystal's structure and ground state.", "In r²SCAN+rVV10, a gap as narrow as this crystal's is often half the real one, or less."]}, "run_times": {"this_property": ["r²SCAN single point, 2 runs (18 atoms): 22 s (20 k-points) and 52 s (80 k-points) on 4 vCPUs (AMD EPYC).", "r²SCAN single point with band energies (18 atoms, 80 k-points, bands at 69 k-points): 43 s on 16 vCPUs (AMD EPYC).", "r²SCAN single point with band energies (18 atoms, 80 k-points, bands at 4 k-points): 63 s on 4 vCPUs (AMD EPYC).", "r²SCAN+SOC single point with band energies (18 atoms, 40 k-points, with a search for the band edges over many further k-points): 2.7 min on 16 vCPUs (AMD EPYC).", "Together these used 64 vCPU-minutes."]}}